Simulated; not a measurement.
{"material": "amorphous La₀.₈Zr₀.₂O₁.₆ on monolayer MoTe₂", "family": "amorphous insulators on monolayer channels", "design": {"channel": "MoTe2", "host": "La", "guest": "Zr", "share": 0.2, "nitrogen": 0}, "what": "one periodic stack of amorphous La₀.₈Zr₀.₂O₁.₆ and monolayer MoTe₂, with two interfaces", "formula": "La40Mo12Zr10H8O84Te24", "method": "A stack is periodic, with one perfect trigonal prismatic sheet of 12 formula units between the two faces of a film of the insulator. The film was melted and quenched alone by the learned potential PET-MAD, with every mass set to 25 u, and four hydrogens on each face, which extra anions balance (two H₂O in an oxide). Restraints kept it within 21 Å, the anions apart, and each hydrogen on an anion near its face. That potential, with D3's dispersion, laid the sheet on the film and set the stack's height. Then r²SCAN+rVV10 relaxed its atoms for up to about eight steps at Γ, and r²SCAN at one other k-point lined up the sheet and the film's middle by the potentials at their atoms. The insulator's edges are medians over 6 cells of the glass alone, which PET-MAD quenched and r²SCAN relaxed. They are from PBE0 with 1/ε∞ of exact exchange, in one snapshot of PET-MAD's zero-point and 300 K vibrations. The sheet is cut from the 2H crystal, as r²SCAN+rVV10 relaxes that. Its edges are the free sheet's in HSE06, each moved as spin–orbit coupling moves r²SCAN's. The code is our DFT code, but for the crystal, the spin–orbit shifts and the glass's ε∞, which are VASP's.", "check_against_measurements": {"summary": "This method failed its check, against 20 barriers for holes by photoemission on MoS₂ and WS₂ of one or more layers. A change of insulator was 1.31 eV off (root mean square), where 0.5 was allowed and predicting no change gives 1.28. The values were 1.0 eV off, and the worst, one each of TiO₂ and ZnO, 2.5 eV. Three changes of channel on silica were 0.95 eV off, against 0.57. Six conduction edges by internal photoemission were from 0.4 eV too low to 1.4 eV too high. These figures are from before hydrogen was tethered to the anions in the melt. The channel's gap, which the barrier for electrons subtracts, is unchecked, as are the density, the permittivity and the bonds.", "properties": {}}, "caveats": ["The barriers rest on the dipoles of the film's faces, which the potential and the assumed amount of hydrogen set, and the standard errors leave that out. The potential feels no long-range field, and nothing keeps a film unpolarised. So a stack's barriers are for the film's middle, between faces whose own can differ by 2 eV. An insulator that is grown on a sheet may meet it quite differently, and its screening of the sheet's gap isn't included.", "A stack has a gap if r²SCAN gives it over 0.3 eV at its one k-point. The others are averaged in, and the mean is unsound if they are the majority.", "By our own rule, a cell is partly crystallised if its cations' strongest Bragg peak is over half a perfect crystal's. Glassy ones have 0.15 to 0.4 of it, and some lie between.", "The hybrid's gaps of these glasses can miss those of real films by about 2 eV either way. Silica's is 9.9 eV against a measured 8.9 (Afanas'ev and Stesmans, 2000).", "The quick quench leaves defects in some films, such as molecules of water, or silicon with under four anions."], "this_stack": {"electron_barrier_ev": 2.745, "hole_barrier_ev": 1.357, "r2scan_gap_at_one_k_point_ev": 1.372}, "mean_of_all_stacks": {"electron_barrier_ev": 3.114, "hole_barrier_ev": 0.988, "percent_with_a_gap": 100.0}, "partly_crystallised": false, "strongest_bragg_peak_of_the_cations": 0.257, "closest_pair_across_without_hydrogen": {"atoms": "Te–O", "angstrom": 2.74}, "hydrogens_on_no_anion": 0, "oxygens_with_two_or_more_hydrogens": 1, "quench_ps": 14.4, "structure_from_learned_potential": {"lattice_angstrom": [[12.271, 0.0, 0.0], [-6.135, 10.627, 0.0], [0.0, 0.0, 25.621]], "sites_fractional": [["Mo", 0.1827, 0.6718, 0.0596], ["Te", 0.848, 0.3348, 0.9934], ["Te", 0.8498, 0.3371, 0.1336], ["Mo", 0.3468, 0.0021, 0.0636], ["Te", 0.0126, 0.6682, 0.9911], ["Te", 0.0189, 0.6702, 0.1317], ["Mo", 0.1773, 0.1642, 0.065], ["Te", 0.8482, 0.8354, 0.9927], ["Te", 0.8528, 0.8369, 0.1318], ["Mo", 0.3471, 0.5045, 0.0624], ["Te", 0.0164, 0.1694, 0.9927], ["Te", 0.0125, 0.1693, 0.134], ["Mo", 0.5118, 0.8334, 0.0621], ["Te", 0.1804, 0.5006, 0.991], ["Te", 0.1811, 0.5075, 0.1303], ["Mo", 0.5208, 0.3373, 0.0656], ["Te", 0.1822, 0.0034, 0.993], ["Te", 0.18, 0.9993, 0.1349], ["Mo", 0.6805, 0.6707, 0.0632], ["Te", 0.35, 0.3311, 0.9985], ["Te", 0.3478, 0.3367, 0.1329], ["Mo", 0.8512, 0.0033, 0.063], ["Te", 0.5142, 0.6684, 0.992], ["Te", 0.5105, 0.6672, 0.1324], ["Mo", 0.6828, 0.1709, 0.0639], ["Te", 0.3503, 0.8404, 0.9903], ["Te", 0.3462, 0.8334, 0.1319], ["Mo", 0.8498, 0.5027, 0.063], ["Te", 0.5153, 0.1695, 0.9944], ["Te", 0.5155, 0.168, 0.1337], ["Mo", 0.0173, 0.8361, 0.0621], ["Te", 0.6823, 0.5039, 0.9944], ["Te", 0.6864, 0.5073, 0.1342], ["Mo", 0.0149, 0.3359, 0.0629], ["Te", 0.6832, 0.0031, 0.9949], ["Te", 0.6808, 0.0002, 0.1321], ["O", 0.4756, 0.2496, 0.4402], ["O", 0.5047, 0.4142, 0.7535], ["La", 0.6757, 0.9612, 0.2825], ["O", 0.8707, 0.1441, 0.8072], ["La", 0.3112, 0.3735, 0.277], ["O", 0.2248, 0.47, 0.7989], ["O", 0.5432, 0.273, 0.551], ["O", 0.8863, 0.6652, 0.3358], ["O", 0.7587, 0.2285, 0.6601], ["La", 0.3407, 0.2011, 0.7631], ["O", 0.4714, 0.0064, 0.2494], ["O", 0.617, 0.7294, 0.4528], ["O", 0.4766, 0.1811, 0.7004], ["La", 0.3089, 0.7476, 0.4673], ["La", 0.7015, 0.3545, 0.4599], ["O", 0.0571, 0.2942, 0.3585], ["La", 0.4967, 0.6729, 0.3676], ["O", 0.7299, 0.4816, 0.8075], ["O", 0.7599, 0.2088, 0.2665], ["La", 0.0323, 0.0818, 0.3617], ["La", 0.5047, 0.5854, 0.5188], ["La", 0.9361, 0.6357, 0.5221], ["O", 0.583, 0.4191, 0.6478], ["O", 0.174, 0.4285, 0.2446], ["O", 0.8765, 0.9546, 0.4343], ["O", 0.8611, 0.5541, 0.7035], ["O", 0.5947, 0.9495, 0.6188], ["Zr", 0.8934, 0.7263, 0.6704], ["Zr", 0.2139, 0.4024, 0.4008], ["La", 0.4077, 0.7647, 0.6005], ["La", 0.4137, 0.9581, 0.831], ["O", 0.3921, 0.0213, 0.597], ["O", 0.9813, 0.16, 0.6303], ["O", 0.1696, 0.1599, 0.8219], ["La", 0.7401, 0.6553, 0.2765], ["O", 0.9572, 0.6863, 0.4366], ["La", 0.9904, 0.5229, 0.6366], ["Zr", 0.7236, 0.9797, 0.7904], ["O", 0.7281, 0.7149, 0.6923], ["Zr", 0.677, 0.4447, 0.5811], ["O", 0.9433, 0.7699, 0.2396], ["O", 0.1226, 0.6749, 0.7457], ["O", 0.1464, 0.3304, 0.4782], ["La", 0.5108, 0.554, 0.6835], ["O", 0.5054, 0.6587, 0.7623], ["O", 0.7972, 0.8738, 0.811], ["La", 0.9952, 0.5505, 0.3847], ["O", 0.7971, 0.0025, 0.5425], ["La", 0.2787, 0.6271, 0.7363], ["O", 0.7385, 0.9977, 0.713], ["O", 0.245, 0.8399, 0.2723], ["O", 0.3586, 0.762, 0.8179], ["O", 0.2055, 0.0089, 0.6713], ["O", 0.3808, 0.3914, 0.567], ["O", 0.6895, 0.3344, 0.9033], ["La", 0.7073, 0.6614, 0.7903], ["O", 0.3027, 0.5831, 0.5301], ["O", 0.0616, 0.6019, 0.2981], ["Zr", 0.0794, 0.0789, 0.6611], ["O", 0.1872, 0.1119, 0.5705], ["O", 0.1471, 0.0964, 0.448], ["La", 0.9151, 0.2278, 0.7138], ["O", 0.8755, 0.0667, 0.3047], ["La", 0.4812, 0.0658, 0.5174], ["Zr", 0.674, 0.2339, 0.3264], ["O", 0.4725, 0.8369, 0.4104], ["O", 0.8321, 0.3391, 0.7665], ["O", 0.9989, 0.8151, 0.7358], ["O", 0.2091, 0.7809, 0.391], ["La", 0.3924, 0.9204, 0.3461], ["O", 0.2492, 0.2588, 0.6725], ["La", 0.0205, 0.9544, 0.8014], ["O", 0.4938, 0.2002, 0.8213], ["O", 0.8317, 0.6224, 0.6034], ["O", 0.6289, 0.9806, 0.8655], ["O", 0.4526, 0.7908, 0.3035], ["O", 0.5909, 0.5943, 0.8621], ["La", 0.6745, 0.9455, 0.4625], ["La", 0.2015, 0.382, 0.6159], ["La", 0.4194, 0.6169, 0.8467], ["O", 0.0859, 0.9253, 0.3426], ["Zr", 0.187, 0.8515, 0.7146], ["Zr", 0.1033, 0.4703, 0.5062], ["O", 0.2512, 0.9645, 0.7799], ["O", 0.5127, 0.4993, 0.3154], ["La", 0.7421, 0.8901, 0.6306], ["La", 0.992, 0.0342, 0.5156], ["O", 0.6591, 0.4919, 0.4033], ["La", 0.5582, 0.3871, 0.8683], ["O", 0.9667, 0.4069, 0.8616], ["O", 0.6144, 0.0641, 0.3533], ["O", 0.6936, 0.1582, 0.4932], ["O", 0.7043, 0.7685, 0.3393], ["La", 0.6661, 0.3644, 0.7257], ["O", 0.1178, 0.6355, 0.5483], ["O", 0.276, 0.9174, 0.4944], ["La", 0.3913, 0.2125, 0.6236], ["O", 0.1732, 0.5383, 0.4288], ["La", 0.7372, 0.238, 0.8444], ["O", 0.0239, 0.3714, 0.5717], ["La", 0.1087, 0.3001, 0.8433], ["O", 0.5655, 0.7033, 0.5991], ["La", 0.7888, 0.7196, 0.4127], ["La", 0.5515, 0.0392, 0.6863], ["O", 0.7958, 0.3531, 0.377], ["La", 0.9472, 0.5571, 0.7948], ["O", 0.0158, 0.859, 0.5165], ["O", 0.9512, 0.9013, 0.6299], ["La", 0.1729, 0.9081, 0.5817], ["La", 0.8116, 0.1998, 0.5746], ["O", 0.5283, 0.2654, 0.3251], ["O", 0.3181, 0.4018, 0.8802], ["O", 0.2953, 0.5256, 0.3374], ["La", 0.2479, 0.6415, 0.267], ["O", 0.2843, 0.2902, 0.3611], ["O", 0.943, 0.4613, 0.4749], ["O", 0.1223, 0.1723, 0.2692], ["O", 0.3392, 0.5774, 0.6556], ["O", 0.5858, 0.0378, 0.7781], ["O", 0.9323, 0.7334, 0.8402], ["O", 0.4871, 0.8703, 0.5186], ["O", 0.6815, 0.7958, 0.2361], ["Zr", 0.4889, 0.3705, 0.3766], ["O", 0.4011, 0.4583, 0.4344], ["O", 0.8133, 0.4053, 0.5721], ["Zr", 0.0546, 0.7783, 0.2939], ["O", 0.0768, 0.7479, 0.646], ["La", 0.976, 0.2711, 0.2733], ["O", 0.342, 0.836, 0.6891], ["La", 0.1288, 0.898, 0.432], ["O", 0.0783, 0.4302, 0.6834], ["O", 0.015, 0.0762, 0.7303], ["O", 0.6922, 0.5315, 0.5123], ["La", 0.3147, 0.2606, 0.4904], ["H", 0.6785, 0.7964, 0.1986], ["H", 0.4854, 0.0747, 0.2264], ["H", 0.0901, 0.0998, 0.2468], ["H", 0.3762, 0.9425, 0.2483], ["H", 0.3236, 0.383, 0.9163], ["H", 0.6536, 0.9597, 0.898], ["H", 0.9075, 0.7173, 0.8764], ["H", 0.9736, 0.4358, 0.8971]]}, "structure_after_r2scan": {"lattice_angstrom": [[12.271, 0.0, 0.0], [-6.135, 10.627, 0.0], [0.0, 0.0, 25.621]], "sites_fractional": [["Mo", 0.212, 0.7037, 0.0611], ["Te", 0.8814, 0.3705, 0.9948], ["Te", 0.8848, 0.3721, 0.1336], ["Mo", 0.3817, 0.0408, 0.0665], ["Te", 0.0471, 0.7037, 0.9912], ["Te", 0.0523, 0.7049, 0.1349], ["Mo", 0.2099, 0.1976, 0.0646], ["Te", 0.8829, 0.8701, 0.994], ["Te", 0.8839, 0.8708, 0.1302], ["Mo", 0.3814, 0.5405, 0.061], ["Te", 0.0496, 0.2044, 0.9925], ["Te", 0.0469, 0.2039, 0.1346], ["Mo", 0.5511, 0.8686, 0.0623], ["Te", 0.2134, 0.5384, 0.9913], ["Te", 0.2175, 0.5421, 0.1315], ["Mo", 0.5561, 0.3687, 0.0651], ["Te", 0.2175, 0.0371, 0.9937], ["Te", 0.2128, 0.035, 0.1366], ["Mo", 0.7098, 0.7, 0.0627], ["Te", 0.3856, 0.366, 0.9975], ["Te", 0.3824, 0.3715, 0.1318], ["Mo", 0.8836, 0.041, 0.0627], ["Te", 0.5481, 0.7035, 0.9903], ["Te", 0.5438, 0.7003, 0.1329], ["Mo", 0.7127, 0.2027, 0.0647], ["Te", 0.3836, 0.8756, 0.9939], ["Te", 0.3813, 0.8667, 0.1322], ["Mo", 0.8848, 0.5417, 0.064], ["Te", 0.5479, 0.2008, 0.9938], ["Te", 0.5506, 0.2034, 0.137], ["Mo", 0.0532, 0.8693, 0.0635], ["Te", 0.7168, 0.5361, 0.9935], ["Te", 0.7181, 0.5403, 0.1348], ["Mo", 0.0528, 0.3711, 0.0636], ["Te", 0.7173, 0.0407, 0.9937], ["Te", 0.7149, 0.0347, 0.1337], ["O", 0.4697, 0.2429, 0.4362], ["O", 0.4992, 0.4042, 0.7555], ["La", 0.6659, 0.9498, 0.2818], ["O", 0.858, 0.1307, 0.8058], ["La", 0.2954, 0.3618, 0.277], ["O", 0.2268, 0.4495, 0.7917], ["O", 0.5282, 0.2637, 0.5488], ["O", 0.8754, 0.6589, 0.3341], ["O", 0.7514, 0.2256, 0.6596], ["La", 0.3347, 0.1909, 0.7647], ["O", 0.4464, 0.0003, 0.2508], ["O", 0.609, 0.7236, 0.4517], ["O", 0.4697, 0.1714, 0.7024], ["La", 0.2988, 0.739, 0.4673], ["La", 0.694, 0.3459, 0.459], ["O", 0.0482, 0.2833, 0.3589], ["La", 0.4838, 0.6601, 0.3678], ["O", 0.7237, 0.47, 0.8116], ["O", 0.7493, 0.1993, 0.2644], ["La", 0.0234, 0.0722, 0.3609], ["La", 0.4961, 0.5816, 0.5184], ["La", 0.9238, 0.6301, 0.5223], ["O", 0.574, 0.4093, 0.6476], ["O", 0.1611, 0.421, 0.2398], ["O", 0.8711, 0.9479, 0.4318], ["O", 0.8539, 0.5464, 0.7053], ["O", 0.5919, 0.9508, 0.6153], ["Zr", 0.8848, 0.7179, 0.6713], ["Zr", 0.2042, 0.3918, 0.4021], ["La", 0.4018, 0.7581, 0.6003], ["La", 0.4062, 0.9441, 0.829], ["O", 0.3821, 0.0096, 0.5996], ["O", 0.9704, 0.1469, 0.6319], ["O", 0.1736, 0.1467, 0.8299], ["La", 0.7248, 0.6455, 0.2772], ["O", 0.9475, 0.6794, 0.4359], ["La", 0.9758, 0.5108, 0.636], ["Zr", 0.7147, 0.9634, 0.7884], ["O", 0.7206, 0.7049, 0.694], ["Zr", 0.6635, 0.4367, 0.5794], ["O", 0.9295, 0.7596, 0.2369], ["O", 0.1151, 0.6671, 0.7456], ["O", 0.1357, 0.321, 0.4789], ["La", 0.5044, 0.5473, 0.6831], ["O", 0.5032, 0.6531, 0.7638], ["O", 0.7936, 0.8635, 0.812], ["La", 0.9866, 0.5449, 0.3846], ["O", 0.792, 0.9985, 0.5399], ["La", 0.2673, 0.6149, 0.7349], ["O", 0.7336, 0.986, 0.7112], ["O", 0.2321, 0.8331, 0.2679], ["O", 0.3439, 0.7418, 0.8206], ["O", 0.1983, 0.0027, 0.6724], ["O", 0.3791, 0.3892, 0.5669], ["O", 0.6977, 0.3223, 0.9099], ["La", 0.6943, 0.6488, 0.7927], ["O", 0.2912, 0.5736, 0.5313], ["O", 0.0505, 0.5953, 0.2969], ["Zr", 0.0725, 0.0735, 0.6652], ["O", 0.1841, 0.1078, 0.5686], ["O", 0.144, 0.0921, 0.4464], ["La", 0.9041, 0.22, 0.7126], ["O", 0.8674, 0.0574, 0.3013], ["La", 0.474, 0.0537, 0.5209], ["Zr", 0.6651, 0.2238, 0.3251], ["O", 0.4618, 0.8266, 0.4089], ["O", 0.8243, 0.3293, 0.7666], ["O", 0.9925, 0.8074, 0.7368], ["O", 0.1989, 0.7713, 0.3896], ["La", 0.3843, 0.9095, 0.3453], ["O", 0.2412, 0.2519, 0.6715], ["La", 0.018, 0.941, 0.8045], ["O", 0.4944, 0.1884, 0.8245], ["O", 0.8195, 0.612, 0.6045], ["O", 0.6225, 0.9662, 0.8648], ["O", 0.4439, 0.78, 0.3009], ["O", 0.5689, 0.5672, 0.8642], ["La", 0.6674, 0.9404, 0.4597], ["La", 0.1949, 0.3757, 0.6142], ["La", 0.3989, 0.5932, 0.8464], ["O", 0.0771, 0.9162, 0.341], ["Zr", 0.1797, 0.8427, 0.7141], ["Zr", 0.0912, 0.4625, 0.506], ["O", 0.2436, 0.9538, 0.7803], ["O", 0.5017, 0.4898, 0.3115], ["La", 0.7387, 0.8865, 0.6282], ["La", 0.99, 0.0369, 0.5138], ["O", 0.6485, 0.4868, 0.4003], ["La", 0.5629, 0.3732, 0.8716], ["O", 0.965, 0.393, 0.8586], ["O", 0.607, 0.0543, 0.353], ["O", 0.6834, 0.1505, 0.492], ["O", 0.6896, 0.7622, 0.3377], ["La", 0.6583, 0.3564, 0.7258], ["O", 0.1054, 0.6274, 0.5458], ["O", 0.2693, 0.911, 0.4941], ["La", 0.3825, 0.204, 0.6247], ["O", 0.1636, 0.5286, 0.4289], ["La", 0.7322, 0.2232, 0.8428], ["O", 0.0128, 0.3624, 0.5714], ["La", 0.093, 0.2786, 0.8336], ["O", 0.5598, 0.6985, 0.5996], ["La", 0.7801, 0.7141, 0.4125], ["La", 0.5429, 0.0301, 0.6855], ["O", 0.7884, 0.3448, 0.3744], ["La", 0.9411, 0.5485, 0.7951], ["O", 0.0069, 0.8557, 0.5158], ["O", 0.9455, 0.8946, 0.6328], ["La", 0.1613, 0.9011, 0.5818], ["La", 0.8003, 0.1904, 0.5736], ["O", 0.5218, 0.2578, 0.3216], ["O", 0.254, 0.4009, 0.8952], ["O", 0.28, 0.513, 0.3362], ["La", 0.2364, 0.6304, 0.2676], ["O", 0.2767, 0.2823, 0.3605], ["O", 0.9317, 0.4527, 0.4741], ["O", 0.1094, 0.1629, 0.2656], ["O", 0.3324, 0.5702, 0.6547], ["O", 0.5806, 0.0247, 0.7771], ["O", 0.9302, 0.7228, 0.8434], ["O", 0.48, 0.8586, 0.5171], ["O", 0.6908, 0.8006, 0.2284], ["Zr", 0.4813, 0.3607, 0.3736], ["O", 0.391, 0.4522, 0.4333], ["O", 0.7979, 0.3954, 0.5694], ["Zr", 0.0415, 0.7693, 0.2921], ["O", 0.0682, 0.7395, 0.6461], ["La", 0.9659, 0.2655, 0.2753], ["O", 0.3361, 0.8286, 0.6907], ["La", 0.1202, 0.8908, 0.432], ["O", 0.0687, 0.4237, 0.6827], ["O", 0.0241, 0.0835, 0.7365], ["O", 0.6826, 0.5263, 0.5109], ["La", 0.3146, 0.2539, 0.4905], ["H", 0.7676, 0.8443, 0.2082], ["H", 0.4559, 0.0813, 0.2425], ["H", 0.0593, 0.0832, 0.2483], ["H", 0.3411, 0.9268, 0.2516], ["H", 0.28, 0.3512, 0.9152], ["H", 0.6467, 0.94, 0.896], ["H", 0.9017, 0.7045, 0.8791], ["H", 0.9801, 0.4234, 0.8942]]}, "definitions": "The barrier for holes is the channel's valence edge less the insulator's, and that for electrons is the insulator's conduction edge less the channel's. By our own rule, the glass's valence edge passes over one filled level for every 20 anions, which in oxides usually puts it 0.2 to 0.7 eV under the highest, and with nitrogen can put it further. Its conduction edge passes over up to as many empty levels that are spread over fewer than ten atoms.", "run_times": ["r²SCAN and HSE06 on the channel in our DFT code, 2 runs (3 to 12 atoms): 17 to 235 s each on 16 vCPUs (AMD EPYC, Intel Xeon).", "melt, quench and vibrations of the glass with PET-MAD, 6 runs (91 atoms): 1,679 to 1,784 s each on 4 vCPUs (AMD EPYC).", "r²SCAN relaxation of the glass in our DFT code, 6 runs (91 atoms): 136 to 759 s each on 16 vCPUs (AMD EPYC, Intel Xeon).", "levels of the glass in our DFT code, once with HSE06 and twice with dielectric-dependent PBE0, 6 runs (91 atoms): 269 to 463 s each on 16 vCPUs (AMD EPYC, Intel Xeon).", "melt and quench of the film with PET-MAD, 16 runs (142 atoms): 1,518 to 3,290 s each on 4 vCPUs (AMD EPYC).", "relaxation of the sheet on the film with PET-MAD and D3, 16 runs (178 atoms): 499 to 739 s each on 4 vCPUs (AMD EPYC).", "r²SCAN+rVV10 relaxation of the stack in our DFT code, 16 runs (178 atoms): 115 to 653 s each on 16 vCPUs (AMD EPYC, Intel Xeon)."]}